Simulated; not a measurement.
{"formula": "Na3Y2PuSe6", "space_group": "C2/m", "property": "Bader charges", "method": {"name": "r²SCAN+rVV10, with Bader's analysis of the density", "program": "our DFT code", "known_error": "In our tests on over 100 crystals, our DFT code's and VASP's mean charges of an element differed by 0.01 e in the median, and by about 0.3 e at most, in perchlorates, where our DFT code's match a calculation with all the electrons."}, "notes": ["A Bader charge is not an oxidation state: in a salt it's usually smaller, and in an alloy it also counts how the atoms share the space.", "Our own script averages the atoms' charges, and gives any maximum of the density on a bond between two like atoms of a non-metal or metalloid to those atoms.", "The values leave out spin–orbit coupling.", "The remaining notes are on the crystal's structure and ground state.", "A partly filled 5f shell has several states in r²SCAN, and a calculation can end in one that is up to 0.1 eV per atom above the lowest, with another gap and another ranking of the magnetic orders.", "r²SCAN puts the filled 5f levels of plutonium too high and the empty ones too low, so the real gap may be much wider than r²SCAN's.", "With spin–orbit coupling a gap in r²SCAN+rVV10 is usually too narrow, so it needn't be nearer the real one than the gap without.", "r²SCAN+rVV10 can choose the wrong magnetic order, or give one to a crystal that really has none."], "caution": "The crystal's structure or ground state is in some doubt; see the notes after the results.", "structure": {"cell": {"a": 7.186, "b": 12.472, "c": 7.257, "beta": 109.33}, "sites": [["Na", "2a", 0, 0, 0], ["Na", "4g", 0, 0.3344, 0], ["Y", "4h", 0, 0.1668, 0.5], ["Pu", "2d", 0, 0.5, 0.5], ["Se", "4i", 0.2396, 0, 0.7344], ["Se", "8j", 0.2475, 0.3306, 0.7344]], "relaxed_in": "r²SCAN+rVV10", "starting_structure": "a calculated one from the Alexandria database"}, "values": {"mean_charges_e": {"Na": 0.86, "Y": 1.97, "Pu": 1.73, "Se": -1.37}, "mean_basin_volumes_Å3": {"Na": 9.5, "Y": 15.2, "Pu": 21.3, "Se": 37.8}}, "ground_state": {"method": "r²SCAN+rVV10", "program": "our DFT code", "energy_above_hull_meV_per_atom": 1, "magnetic_order": "antiferromagnetic", "kind_of_order_is_decided_in_this_method": false}, "notes_on_the_results": {"notes": ["The remaining notes are on the crystal's structure and ground state.", "The ground state's moments on plutonium are the spins alone, without the orbital moments that spin–orbit coupling brings. The real moments on plutonium, and their order, may be quite different, or they may vanish.", "The ground state's band edges weren't searched for again with spin–orbit coupling, so its gap with that may be too wide."]}, "run_times": {"this_property": ["Our DFT code, r²SCAN+rVV10 single point with Bader charges (24 atoms, 90 k-points, spin-polarised): 16 min on 16 vCPUs (Intel Xeon)."]}}